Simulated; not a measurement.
{"formula": "Cs2PdNp3O12", "space_group": "R-3m", "property": "relaxed structure and formation energy", "method": {"name": "r²SCAN+U (U = 1 eV on Np)", "program": "dft", "known_error": "On 18 oxides and halides of Np and Pu in our tests, each left out of the fit of its elements' energies, it missed measured formation enthalpies by 0.04 eV per atom on average, but, partly against estimated enthalpies, it put some halides 0.05 to 0.27 too low."}, "notes": ["A learned potential took the relaxation's first steps, and DFT finished it. No distortion of lower symmetry was looked for, except any that an order of spins or orbitals brings, so the crystal may be unstable against one.", "The values with spin–orbit coupling rest on a further run, with no atom moved and the spins started along c. All the others leave it out.", "The hull is built from a list of measured and predicted phases of these elements, in the same method. Most of those were relaxed by a learned potential and then loosely by DFT, which in a few left the potential's cell as it was.", "The energies of the metals with a U, and of O₂, F₂ and Cl₂, each have a shift that is fitted to measured formation enthalpies.", "A label such as O1 counts that element's sites, in the structure's order.", "The formation energy is relative to bcc Cs, fcc Pd (ferromagnetic in r²SCAN, unlike the real metal; the moments lower that metal by about 10 meV per Pd atom), Np's fitted energy and O₂'s fitted energy.", "Our list of phases has no other structure of this formula, so none was compared.", "The moments on neptunium are the spins alone, without the orbital moment, which opposes the spin and is usually as large or larger. The real moments on neptunium, and their order, may be quite different, or they may vanish.", "Neptunium has no stable isotope, so this crystal is radioactive.", "The formation energy isn't corrected for spin–orbit coupling.", "In our tests on NpO₂ and PuO₂, the gap in r²SCAN+U was 0.9 to 1.4 eV too narrow (against the measured gaps in McCleskey et al., J. Appl. Phys. 113, 013515, 2013).", "With spin–orbit coupling a gap in r²SCAN+U is usually too narrow, so it needn't be nearer the real one than the gap without.", "r²SCAN+U can choose the wrong magnetic order, or give one to a crystal that really has none."], "caution": "Some of these results are doubtful; see the notes after them.", "structure": {"cell": {"a": 7.809, "c": 17.807}, "sites": [["Cs", "6c", 0, 0, 0.3719], ["Pd", "3a", 0, 0, 0], ["Np", "9d", 0.5, 0, 0.5], ["O", "18h", 0.1271, 0.8729, 0.1947], ["O", "18h", 0.1222, 0.8778, 0.9391]], "relaxed_in": "r²SCAN+U (U = 1 eV on Np)", "before_relaxation": {"source": "a calculated one from the Alexandria database", "space_group": "R-3m", "cell": {"a": 7.937, "c": 18.197}, "sites": [["Cs", "6c", 0, 0, 0.3753], ["Pd", "3a", 0, 0, 0], ["Np", "9d", 0.5, 0, 0.5], ["O", "18h", 0.1277, 0.8723, 0.1892], ["O", "18h", 0.1298, 0.8702, 0.9352]]}}, "values": {"formation_energy_eV_per_atom": -2.421, "energy_above_hull_meV_per_atom": 0, "band_gap_eV": 1.37, "gap_is_direct": false, "least_direct_gap_eV": 1.39, "density_g_per_cm3": 6.76, "volume_Å3_per_atom": 17.41, "magnetic_order": "ferrimagnetic", "kind_of_order_is_decided_in_this_method": false, "net_moment_μB_per_formula_unit": 1.0, "band_gap_with_spin_orbit_eV": 1.27, "dimensions_of_bonding": 3, "is_polar": false, "nearest_neighbours_Å": {"Np–O": 1.98, "Pd–O": 1.98, "Cs–O": 3.31}, "neighbours": {"Cs": "9 O (3 at 3.31, 3 at 3.36 and 3 at 3.59 Å) [9 more O at 3.94 to 3.97 Å]", "Pd": "6 O at 1.98 Å [PdO₆ octahedron]", "Np": "6 O (2 at 1.98 and 4 at 2.10 Å) [NpO₆ octahedron]", "O1": "2 Np at 2.10 Å (137° apart) and 2 Cs at 3.31 and 3.59 Å", "O2": "1 Pd at 1.98 Å, 1 Np at 1.98 Å and 1 Cs at 3.36 Å"}, "shortest_distances_of_other_pairs_Å": {"Pd–Np": 3.73, "Np–Np": 3.9}, "lowest_mixture_of_other_formulas": [{"formula": "Cs2Np2O7", "space_group": "C2/m", "share_of_atoms": 0.611, "formation_energy_eV_per_atom": -2.774, "structure_is_by_analogy": true}, {"formula": "NpO3", "space_group": "I4/mcm", "share_of_atoms": 0.222, "formation_energy_eV_per_atom": -2.846, "structure_is_by_analogy": true}, {"formula": "PdO2", "space_group": "Pnnm", "share_of_atoms": 0.167, "formation_energy_eV_per_atom": -0.547, "structure_is_by_analogy": true}], "energy_above_that_mixture_meV_per_atom": -2}, "notes_on_the_results": {"notes": ["Through its 6 O, Pd shares corners with 6 Np. Through its 6 O, Np shares corners with 2 Pd and 4 Np (Np–O–Np 137°). That count leaves out Cs.", "The magnetic order is undecided, since the lowest states are too close to rank with confidence.", "The gap depends on the order: in r²SCAN+U and on the same k-points, another state, with opposed spins and no net moment, has a gap that is 0.15 eV wider.", "Occupations of the f shells' natural orbitals, out of 1 for each spin, with U = 1 eV on Np: Np, majority 1.00, 0.42, 0.33, 0.32, 0.17, 0.13, 0.12 and minority 0.31, 0.24, 0.23, 0.16, 0.12, 0.11, 0.00. These 5f orbitals are found without spin–orbit coupling, which would mix them, so the real states are combinations of them.", "The electrons with a U may settle in several states, and this is the lowest that a search found in this cell.", "The band gap runs from the top of the valence bands at the zone-boundary point k = (0, 0, 1.5) in the minority spin to the bottom of the conduction bands at the zone-boundary point k = (0, 0, 1.5) in the other. The least direct gap within one spin lies at the zone-boundary point k = (0, 0, 1.5). Here k is in the reciprocal axes of the conventional cell."]}, "run_times": {"relaxation_and_ground_state": ["The learned potential PET-OMat, first guess at the structure, which DFT may not use (18 atoms): 19 s on 4 vCPUs (AMD EPYC).", "r²SCAN+U single point, 9 runs (18 atoms): from 22 s (3×3×3 k-mesh, light settings) to 1.8 min (3×3×3 k-mesh, spin-polarised) on 4 vCPUs (Intel Xeon), summing to 9.7 min.", "r²SCAN+U single point, 9 runs (spin-polarised): from 24 s (36 atoms, 25 k-points, light settings) to 3.7 min (36 atoms, 98 k-points) on 16 vCPUs (Intel Xeon), summing to 13 min.", "r²SCAN+U search for the lowest filling of the orbitals, 2 runs (18 atoms, 2×2×2 k-mesh, spin-polarised, light settings): 43 s to 3.2 min each on 4 vCPUs (Intel Xeon).", "r²SCAN+U relaxation (18 atoms, 3×3×3 k-mesh, spin-polarised, 5 steps): 55 s on 16 vCPUs (Intel Xeon).", "r²SCAN+U single point with band energies, 3 runs (18 atoms, spin-polarised): from 29 s (3×3×3 k-mesh, bands at 12 k-points) to 3.5 min (196 k-points, bands at 113 k-points) on 16 vCPUs, summing to 4.9 min.", "r²SCAN+U+SOC single point with band energies, 2 runs (18 atoms, 3×3×3 k-mesh): 2.4 min (bands at 12 k-points) and 15 min (with a search for the band edges over many further k-points) on 16 vCPUs (Intel Xeon).", "Together these used 11 vCPU-hours."]}}